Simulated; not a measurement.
{"series": "Guests put into the same voids of amorphous W₄N", "what_changes": "the guest", "about": "These values are gathered from the members' own records, and the series may have further members that aren't given here. A pair of members is compared in the methods that have both. The methods disagree on it if two put it in opposite orders, each by more than any stated margin, and it's otherwise too close to tell if one is within that margin. Signs are counted likewise. A percentage is null where the mean size is within the margin. Agreement between methods doesn't show that they're right.", "quantities": [{"quantity": "the mean solution energy of an extra atom that was put into a void, against its element, in eV", "methods_and_checks": ["Plane-wave PAW DFT, on paths that a learned potential proposed, in cells of 100 to 120 atoms that learned potentials quenched. The other methods are single points on them, and PBEsol's and RPBE's are scaled to their own volumes. This missed its check. It rests on three loose measurements of Cu's activation energy, with a mark of 25% on average. The last probably includes the energy of solution, and our mean top over the element is 58% under it. We found no value that we could use for amorphous Ta–N, Ta–Si–N, Ti–Si–N, W–N or a carbide. In 32 scored cases in metallic glasses the same barrier was on average 53% off, and too low in all. So these single hops' barriers and rates shouldn't be taken for those of long-range diffusion. No solution energy was checked. Sites differ, so in nitrides and carbides a case's mean solution energy has a standard error of about 0.24 eV (34% of its typical size), and its mean barrier one of 0.23 eV (18%). In other hosts those are 0.16 eV (26%) and 0.18 eV (16%)."], "members": [{"member": "Li", "note": "Its record has doubts on 1 of 6 places.", "PBEsol": 0.12, "RPBE": 0.25}, {"member": "Be", "note": "Its record has doubts on 1 of 6 places.", "PBEsol": -0.53, "RPBE": -0.38}, {"member": "B", "PBEsol": -0.12, "RPBE": -0.03}, {"member": "Na", "note": "Its record has doubts on 1 of 6 places.", "r²SCAN": 2.63, "PBEsol": 2.68, "RPBE": 2.82}, {"member": "Mg", "note": "In 1 of 6 places it took a host atom's site. Its record has doubts on 1 of 6 places.", "PBEsol": 1.28, "RPBE": 1.36}, {"member": "Al", "note": "Its record has doubts on 1 of 6 places.", "r²SCAN": 0.43, "PBEsol": 0.4, "RPBE": 0.49}, {"member": "Si", "note": "Its record has doubts on 3 of 6 places.", "PBEsol": 0.09, "RPBE": 0.4}, {"member": "P", "note": "Its record has doubts on 1 of 6 places.", "PBEsol": -0.97, "RPBE": -0.63}, {"member": "K", "note": "In 3 of 6 places it took a host atom's site.", "r²SCAN": 4.26, "PBEsol": 4.29, "RPBE": 4.47}, {"member": "Ti", "note": "In 1 of 6 places it took a host atom's site. Its record has doubts on 2 of 6 places.", "r²SCAN": -0.28, "PBEsol": -0.39, "RPBE": -0.14}, {"member": "V", "r²SCAN": -0.15, "PBEsol": -0.09, "RPBE": -0.04}, {"member": "Cr"}, {"member": "Mn"}, {"member": "Fe"}, {"member": "Co"}, {"member": "Ni"}, {"member": "Cu", "note": "Its record has doubts on 1 of 6 places.", "PBEsol": 1.16, "RPBE": 1.32}, {"member": "Zn", "note": "In 1 of 6 places it took a host atom's site.", "PBEsol": 0.55, "RPBE": 0.71}, {"member": "Ga", "note": "Its record has doubts on 1 of 6 places.", "r²SCAN": 0.75, "PBEsol": 0.55, "RPBE": 0.83}, {"member": "Ge", "note": "In 1 of 6 places it took a host atom's site. Its record has doubts on 2 of 6 places.", "r²SCAN": 0.66, "PBEsol": 0.32, "RPBE": 0.67}, {"member": "Y", "note": "In 4 of 6 places it took a host atom's site.", "r²SCAN": 0.62, "PBEsol": 0.51, "RPBE": 0.67}, {"member": "Zr", "note": "In 2 of 6 places it took a host atom's site. Its record has doubts on 1 of 6 places.", "PBEsol": 0.02, "RPBE": 0.19}, {"member": "Nb", "note": "In 2 of 6 places it took a host atom's site. Its record has doubts on 1 of 6 places.", "r²SCAN": 0.26, "PBEsol": 0.13, "RPBE": 0.31}, {"member": "Mo", "note": "In 1 of 6 places it took a host atom's site. Its record has doubts on 1 of 6 places.", "r²SCAN": 0.96, "PBEsol": 0.85, "RPBE": 0.9}, {"member": "Ru", "note": "In 1 of 6 places it took a host atom's site. Its record has doubts on 2 of 6 places.", "PBEsol": 0.6, "RPBE": 0.67}, {"member": "Rh", "note": "In 2 of 6 places it took a host atom's site. Its record has doubts on 2 of 6 places.", "r²SCAN": 0.25, "PBEsol": 0.26, "RPBE": 0.31}, {"member": "Pd", "note": "In 1 of 6 places it took a host atom's site. Its record has doubts on 2 of 6 places.", "PBEsol": 0.44}, {"member": "Ag", "note": "Its record has doubts on 1 of 6 places.", "r²SCAN": 1.88, "RPBE": 1.83}, {"member": "In", "note": "In 4 of 6 places it took a host atom's site. Its record has doubts on 2 of 6 places.", "r²SCAN": 1.57, "PBEsol": 1.42, "RPBE": 1.74}, {"member": "Sn", "note": "In 3 of 6 places it took a host atom's site.", "r²SCAN": 1.8, "PBEsol": 1.57, "RPBE": 1.82}, {"member": "Sb", "note": "In 4 of 6 places it took a host atom's site.", "r²SCAN": 1.63, "PBEsol": 1.35, "RPBE": 1.64}, {"member": "La", "note": "In 3 of 6 places it took a host atom's site. Its record has doubts on 2 of 6 places.", "r²SCAN": 1.84, "PBEsol": 1.65, "RPBE": 1.73}, {"member": "Hf", "note": "In 2 of 6 places it took a host atom's site. Its record has doubts on 1 of 6 places.", "r²SCAN": -0.14, "PBEsol": -0.3, "RPBE": -0.03}, {"member": "Ta", "note": "In 3 of 6 places it took a host atom's site.", "PBEsol": 0.2, "RPBE": 0.42}, {"member": "W", "note": "In 1 of 6 places it took a host atom's site. Its record has doubts on 1 of 6 places.", "r²SCAN": 1.23, "PBEsol": 1.16, "RPBE": 1.18}, {"member": "Re", "r²SCAN": 1.25, "PBEsol": 1.16, "RPBE": 1.22}, {"member": "Ir", "note": "Its record has doubts on 1 of 6 places.", "r²SCAN": -0.1, "PBEsol": -0.03, "RPBE": -0.05}, {"member": "Pt", "note": "In 1 of 6 places it took a host atom's site. Its record has doubts on 4 of 6 places.", "PBEsol": -0.75, "RPBE": -0.6}, {"member": "Au", "note": "In 1 of 6 places it took a host atom's site. Its record has doubts on 1 of 6 places.", "PBEsol": 1.08, "RPBE": 1.27}, {"member": "Bi", "note": "In 2 of 6 places it took a host atom's site. Its record has doubts on 1 of 6 places.", "r²SCAN": 3.34, "PBEsol": 3.01, "RPBE": 3.26}]}, {"quantity": "the mean barrier of the lowest single hop that was found from where it came to rest, in eV", "methods_and_checks": ["Plane-wave PAW DFT, on paths that a learned potential proposed, in cells of 100 to 120 atoms that learned potentials quenched. The other methods are single points on them, and PBEsol's and RPBE's are scaled to their own volumes. This missed its check. It rests on three loose measurements of Cu's activation energy, with a mark of 25% on average. The last probably includes the energy of solution, and our mean top over the element is 58% under it. We found no value that we could use for amorphous Ta–N, Ta–Si–N, Ti–Si–N, W–N or a carbide. In 32 scored cases in metallic glasses the same barrier was on average 53% off, and too low in all. So these single hops' barriers and rates shouldn't be taken for those of long-range diffusion. No solution energy was checked. Sites differ, so in nitrides and carbides a case's mean solution energy has a standard error of about 0.24 eV (34% of its typical size), and its mean barrier one of 0.23 eV (18%). In other hosts those are 0.16 eV (26%) and 0.18 eV (16%)."], "members": [{"member": "Li", "note": "Its record has doubts on 1 of 6 places.", "r²SCAN": 1.41, "PBEsol": 1.35, "RPBE": 1.26}, {"member": "Be", "note": "Its record has doubts on 1 of 6 places.", "r²SCAN": 1.29, "PBEsol": 1.22, "RPBE": 1.15}, {"member": "B", "r²SCAN": 1.01, "PBEsol": 0.95, "RPBE": 0.91}, {"member": "Na", "note": "Its record has doubts on 1 of 6 places.", "r²SCAN": 2.3, "PBEsol": 2.32, "RPBE": 2.11}, {"member": "Mg", "note": "In 1 of 6 places it took a host atom's site. Its record has doubts on 1 of 6 places.", "r²SCAN": 1.33, "PBEsol": 1.23, "RPBE": 1.16}, {"member": "Al", "note": "Its record has doubts on 1 of 6 places.", "r²SCAN": 1.47, "PBEsol": 1.48, "RPBE": 1.36}, {"member": "Si", "note": "Its record has doubts on 3 of 6 places.", "r²SCAN": 1.65, "PBEsol": 1.55, "RPBE": 1.5}, {"member": "P", "note": "Its record has doubts on 1 of 6 places.", "r²SCAN": 1.53, "PBEsol": 1.55, "RPBE": 1.43}, {"member": "K", "note": "In 3 of 6 places it took a host atom's site.", "r²SCAN": 3.41, "PBEsol": 3.34, "RPBE": 3.18}, {"member": "Ti", "note": "In 1 of 6 places it took a host atom's site. Its record has doubts on 2 of 6 places.", "r²SCAN": 1.64, "PBEsol": 1.66, "RPBE": 1.51}, {"member": "V", "r²SCAN": 1.74, "PBEsol": 1.7, "RPBE": 1.6}, {"member": "Cr"}, {"member": "Mn"}, {"member": "Fe"}, {"member": "Co"}, {"member": "Ni"}, {"member": "Cu", "note": "Its record has doubts on 1 of 6 places.", "RPBE": 1.43}, {"member": "Zn", "note": "In 1 of 6 places it took a host atom's site.", "r²SCAN": 2.2, "PBEsol": 2.09, "RPBE": 2.0}, {"member": "Ga", "note": "Its record has doubts on 1 of 6 places.", "r²SCAN": 1.43, "PBEsol": 1.4, "RPBE": 1.33}, {"member": "Ge", "note": "In 1 of 6 places it took a host atom's site. Its record has doubts on 2 of 6 places.", "r²SCAN": 1.86, "PBEsol": 1.88, "RPBE": 1.75}, {"member": "Y", "note": "5 of 6 places gave a value. In 4 of 6 places it took a host atom's site.", "r²SCAN": 2.59, "PBEsol": 2.7, "RPBE": 2.36}, {"member": "Zr", "note": "5 of 6 places gave a value. In 2 of 6 places it took a host atom's site. Its record has doubts on 1 of 6 places.", "r²SCAN": 2.33, "PBEsol": 2.34, "RPBE": 2.14}, {"member": "Nb", "note": "In 2 of 6 places it took a host atom's site. Its record has doubts on 1 of 6 places.", "r²SCAN": 1.95, "PBEsol": 1.97, "RPBE": 1.78}, {"member": "Mo", "note": "In 1 of 6 places it took a host atom's site. Its record has doubts on 1 of 6 places.", "r²SCAN": 1.67, "PBEsol": 1.65, "RPBE": 1.54}, {"member": "Ru", "note": "In 1 of 6 places it took a host atom's site. Its record has doubts on 2 of 6 places.", "r²SCAN": 1.72, "PBEsol": 1.68, "RPBE": 1.63}, {"member": "Rh", "note": "In 2 of 6 places it took a host atom's site. Its record has doubts on 2 of 6 places.", "r²SCAN": 1.71, "PBEsol": 1.62, "RPBE": 1.58}, {"member": "Pd", "note": "In 1 of 6 places it took a host atom's site. Its record has doubts on 2 of 6 places.", "PBEsol": 2.03, "RPBE": 1.93}, {"member": "Ag", "note": "Its record has doubts on 1 of 6 places.", "PBEsol": 2.43, "RPBE": 2.33}, {"member": "In", "note": "In 4 of 6 places it took a host atom's site. Its record has doubts on 2 of 6 places.", "PBEsol": 2.48, "RPBE": 2.4}, {"member": "Sn", "note": "In 3 of 6 places it took a host atom's site.", "r²SCAN": 2.19, "PBEsol": 2.24, "RPBE": 2.05}, {"member": "Sb", "note": "In 4 of 6 places it took a host atom's site.", "r²SCAN": 1.95, "PBEsol": 1.92, "RPBE": 1.83}, {"member": "La", "note": "5 of 6 places gave a value. In 3 of 6 places it took a host atom's site. Its record has doubts on 2 of 6 places.", "r²SCAN": 2.92, "PBEsol": 3.08, "RPBE": 2.74}, {"member": "Hf", "note": "In 2 of 6 places it took a host atom's site. Its record has doubts on 1 of 6 places.", "r²SCAN": 3.19, "PBEsol": 3.2, "RPBE": 2.93}, {"member": "Ta", "note": "In 3 of 6 places it took a host atom's site.", "r²SCAN": 2.82, "PBEsol": 2.81, "RPBE": 2.58}, {"member": "W", "note": "In 1 of 6 places it took a host atom's site. Its record has doubts on 1 of 6 places.", "r²SCAN": 2.04, "PBEsol": 1.95, "RPBE": 1.92}, {"member": "Re", "r²SCAN": 1.79, "PBEsol": 1.78, "RPBE": 1.65}, {"member": "Ir", "note": "Its record has doubts on 1 of 6 places.", "r²SCAN": 1.88, "PBEsol": 1.82, "RPBE": 1.75}, {"member": "Pt", "note": "In 1 of 6 places it took a host atom's site. Its record has doubts on 4 of 6 places.", "r²SCAN": 2.21, "PBEsol": 2.21, "RPBE": 2.05}, {"member": "Au", "note": "In 1 of 6 places it took a host atom's site. Its record has doubts on 1 of 6 places.", "r²SCAN": 2.1, "PBEsol": 2.05, "RPBE": 1.98}, {"member": "Bi", "note": "In 2 of 6 places it took a host atom's site. Its record has doubts on 1 of 6 places.", "PBEsol": 1.94, "RPBE": 1.88}]}, {"quantity": "the mean energy at that hop's top, against the guest's element, in eV", "methods_and_checks": ["Plane-wave PAW DFT, on paths that a learned potential proposed, in cells of 100 to 120 atoms that learned potentials quenched. The other methods are single points on them, and PBEsol's and RPBE's are scaled to their own volumes. This missed its check. It rests on three loose measurements of Cu's activation energy, with a mark of 25% on average. The last probably includes the energy of solution, and our mean top over the element is 58% under it. We found no value that we could use for amorphous Ta–N, Ta–Si–N, Ti–Si–N, W–N or a carbide. In 32 scored cases in metallic glasses the same barrier was on average 53% off, and too low in all. So these single hops' barriers and rates shouldn't be taken for those of long-range diffusion. No solution energy was checked. Sites differ, so in nitrides and carbides a case's mean solution energy has a standard error of about 0.24 eV (34% of its typical size), and its mean barrier one of 0.23 eV (18%). In other hosts those are 0.16 eV (26%) and 0.18 eV (16%)."], "members": [{"member": "Li", "note": "Its record has doubts on 1 of 6 places.", "r²SCAN": 1.57, "PBEsol": 1.46, "RPBE": 1.51}, {"member": "Be", "note": "Its record has doubts on 1 of 6 places.", "r²SCAN": 0.84, "PBEsol": 0.69, "RPBE": 0.77}, {"member": "B", "r²SCAN": 1.0, "PBEsol": 0.84, "RPBE": 0.88}, {"member": "Na", "note": "Its record has doubts on 1 of 6 places.", "r²SCAN": 4.93, "PBEsol": 4.99, "RPBE": 4.93}, {"member": "Mg", "note": "In 1 of 6 places it took a host atom's site. Its record has doubts on 1 of 6 places.", "r²SCAN": 2.63, "PBEsol": 2.51, "RPBE": 2.51}, {"member": "Al", "note": "Its record has doubts on 1 of 6 places.", "r²SCAN": 1.9, "PBEsol": 1.89, "RPBE": 1.85}, {"member": "Si", "note": "Its record has doubts on 3 of 6 places.", "r²SCAN": 2.02, "PBEsol": 1.65, "RPBE": 1.9}, {"member": "P", "note": "Its record has doubts on 1 of 6 places.", "r²SCAN": 0.89, "PBEsol": 0.59, "RPBE": 0.8}, {"member": "K", "note": "In 3 of 6 places it took a host atom's site.", "r²SCAN": 7.67, "PBEsol": 7.63, "RPBE": 7.65}, {"member": "Ti", "note": "In 1 of 6 places it took a host atom's site. Its record has doubts on 2 of 6 places.", "r²SCAN": 1.36, "PBEsol": 1.27, "RPBE": 1.37}, {"member": "V", "PBEsol": 1.61, "RPBE": 1.56}, {"member": "Cr"}, {"member": "Mn"}, {"member": "Fe"}, {"member": "Co"}, {"member": "Ni"}, {"member": "Cu", "note": "Its record has doubts on 1 of 6 places.", "r²SCAN": 2.89, "PBEsol": 2.75, "RPBE": 2.75}, {"member": "Zn", "note": "In 1 of 6 places it took a host atom's site.", "r²SCAN": 2.81, "PBEsol": 2.64, "RPBE": 2.71}, {"member": "Ga", "note": "Its record has doubts on 1 of 6 places.", "r²SCAN": 2.18, "PBEsol": 1.95, "RPBE": 2.16}, {"member": "Ge", "note": "In 1 of 6 places it took a host atom's site. Its record has doubts on 2 of 6 places.", "r²SCAN": 2.53, "PBEsol": 2.2, "RPBE": 2.43}, {"member": "Y", "note": "5 of 6 places gave a value. In 4 of 6 places it took a host atom's site.", "r²SCAN": 2.91, "PBEsol": 2.91, "RPBE": 2.77}, {"member": "Zr", "note": "5 of 6 places gave a value. In 2 of 6 places it took a host atom's site. Its record has doubts on 1 of 6 places.", "r²SCAN": 2.35, "PBEsol": 2.18, "RPBE": 2.2}, {"member": "Nb", "note": "In 2 of 6 places it took a host atom's site. Its record has doubts on 1 of 6 places.", "r²SCAN": 2.21, "PBEsol": 2.1, "RPBE": 2.09}, {"member": "Mo", "note": "In 1 of 6 places it took a host atom's site. Its record has doubts on 1 of 6 places.", "r²SCAN": 2.63, "PBEsol": 2.49, "RPBE": 2.44}, {"member": "Ru", "note": "In 1 of 6 places it took a host atom's site. Its record has doubts on 2 of 6 places.", "r²SCAN": 2.39, "PBEsol": 2.28, "RPBE": 2.3}, {"member": "Rh", "note": "In 2 of 6 places it took a host atom's site. Its record has doubts on 2 of 6 places.", "r²SCAN": 1.96, "PBEsol": 1.88, "RPBE": 1.88}, {"member": "Pd", "note": "In 1 of 6 places it took a host atom's site. Its record has doubts on 2 of 6 places.", "r²SCAN": 2.72, "RPBE": 2.54}, {"member": "Ag", "note": "Its record has doubts on 1 of 6 places.", "r²SCAN": 4.36, "PBEsol": 4.02, "RPBE": 4.17}, {"member": "In", "note": "In 4 of 6 places it took a host atom's site. Its record has doubts on 2 of 6 places.", "r²SCAN": 4.13, "PBEsol": 3.89, "RPBE": 4.13}, {"member": "Sn", "note": "In 3 of 6 places it took a host atom's site.", "r²SCAN": 3.99, "PBEsol": 3.81, "RPBE": 3.87}, {"member": "Sb", "note": "In 4 of 6 places it took a host atom's site.", "r²SCAN": 3.58, "PBEsol": 3.28, "RPBE": 3.47}, {"member": "La", "note": "5 of 6 places gave a value. In 3 of 6 places it took a host atom's site. Its record has doubts on 2 of 6 places.", "r²SCAN": 5.7, "PBEsol": 5.56, "RPBE": 5.36}, {"member": "Hf", "note": "In 2 of 6 places it took a host atom's site. Its record has doubts on 1 of 6 places.", "r²SCAN": 3.06, "PBEsol": 2.9, "RPBE": 2.91}, {"member": "Ta", "note": "In 3 of 6 places it took a host atom's site.", "r²SCAN": 3.17, "PBEsol": 3.01, "RPBE": 3.0}, {"member": "W", "note": "In 1 of 6 places it took a host atom's site. Its record has doubts on 1 of 6 places.", "r²SCAN": 3.27, "PBEsol": 3.11, "RPBE": 3.09}, {"member": "Re", "r²SCAN": 3.04, "PBEsol": 2.94, "RPBE": 2.87}, {"member": "Ir", "note": "Its record has doubts on 1 of 6 places.", "r²SCAN": 1.78, "PBEsol": 1.79, "RPBE": 1.71}, {"member": "Pt", "note": "In 1 of 6 places it took a host atom's site. Its record has doubts on 4 of 6 places.", "r²SCAN": 1.54, "PBEsol": 1.47, "RPBE": 1.46}, {"member": "Au", "note": "In 1 of 6 places it took a host atom's site. Its record has doubts on 1 of 6 places.", "r²SCAN": 3.44, "PBEsol": 3.13, "RPBE": 3.25}, {"member": "Bi", "note": "In 2 of 6 places it took a host atom's site. Its record has doubts on 1 of 6 places.", "r²SCAN": 5.41, "PBEsol": 4.96, "RPBE": 5.14}]}]}